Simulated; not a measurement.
{"material": "amorphous B₃₉Si₃₇Ge₂₄ oxide", "family": "silicate glasses and oxynitrides", "design": {"base": "Si", "second": "B", "second_percent": 39, "third": "Ge", "third_percent": 24, "fourth": null, "fourth_percent": 0, "nitrogen": 0}, "nominal_atomic_percent": {"B": 13.9, "Ge": 8.56, "O": 64.35, "Si": 13.19}, "method": "One cell of this glass, which learned potentials quenched from the melt and DFT then relaxed. One cell's values scatter about the glass's. Springs kept the hot anions from pairing. So fast a quench leaves more disorder than a real glass has, and the composition may really crystallise or unmix. VASP then calculated the cells in r²SCAN+rVV10 at one k-point, without spin. A cell counts as relaxed if no force is over 0.15 eV/Å. A learned potential proposes how the ions follow a strain or a field, and directions in which it slides are pinned. That can leave one cell's modulus a fifth too high. The moduli are Voigt's averages, an upper bound. Neighbours are counted within 1.32 times the cation's usual distance to its three nearest anions, and their means are over the cations. The mean bond length averages each kind of bond's median. The formation energy is from the elements' crystals and molecules, whose runs had their own cutoff and k-meshes, with no correction. The electrons' responses are plain r²SCAN's. The spectrum is of independent electrons on a finer mesh, with the empty bands raised by HSE06's shift. Tauc's line is fitted where α is 30,000 to 200,000 per cm, and no gap is given where it ends well below the cells' lowest transitions. The index is at 633 nm, from ε∞ in a finite field, with that spectrum's dispersion.", "check_against_measurements": {"summary": "Against measurements on dense films and bulk glasses of oxides and oxynitrides, this method's mean error, and its root-mean-square error in a change, were: density 1% low and 5% (45 cases); Young's modulus 18% low and 21% (29 cases); index 1% high and 3% (34 cases); dielectric constant κ 3% low and 37% (76 cases); Tauc gap 13% low and 23% (31 cases, and 1 with no value). Over amorphous materials of all sorts, they were 1% high and 2% for 50 bond lengths, and 1% high and 13% for 53 coordination numbers. No formation energy or thermal conductivity was compared.", "properties": {"density": {"bar": "met", "least_change_taken_as_resolved": "12%"}, "Young's modulus": {"bar": "missed, with an error in a change of 21% (23% among films), against a bar of 11% and 64% for predicting no change", "least_change_taken_as_resolved": "26%"}, "refractive index": {"bar": "missed, with an error in a change of 4.1% among films, against a bar of 3.5% and 19% for predicting no change", "least_change_taken_as_resolved": "7%"}, "dielectric constant κ": {"bar": "missed, with an error in a change of 37% (45% among films), against a bar of 15% and 90% for predicting no change", "least_change_taken_as_resolved": "57%"}, "Tauc gap": {"bar": "missed, with an error in a change of 23%, against a bar of 9% and 39% for predicting no change", "least_change_taken_as_resolved": "26%"}, "mean bond length": {"bar": "missed, with an error in a change of 2.7% among films, against a bar of 2% and 22% for predicting no change", "least_change_taken_as_resolved": "4%"}, "mean coordination number": {"bar": "missed, with an error in a change of 13% (15% among films), against a bar of 10% and 69% for predicting no change", "least_change_taken_as_resolved": "17%"}}}, "atoms_in_the_cell": {"B": 14, "Ge": 8, "O": 63, "Si": 13}, "density_g_per_cm3": 2.566, "youngs_modulus_gpa": 44.998, "mean_coordination": 3.629, "mean_bond_length_angstrom": 1.574, "formation_energy_ev_per_atom": -2.494, "static_dielectric_constant": 4.153, "refractive_index": 1.515, "bulk_modulus_gpa": 21.986, "shear_modulus_gpa": 19.414, "electronic_dielectric_constant": 2.268, "hse06_gap_between_levels_at_gamma_ev": 6.337, "failures": [], "structure_from_the_learned_potential": {"cubic_cell_side_angstrom": 11.158, "positions_angstrom": {"B": [[9.923, 4.315, 2.244], [3.377, 10.384, 1.555], [1.045, 2.212, 10.59], [5.197, 1.022, 8.889], [2.953, 7.147, 7.52], [9.966, 7.224, 9.399], [0.159, 8.649, 10.772], [0.192, 8.996, 5.062], [8.129, 3.502, 0.64], [7.884, 4.317, 9.477], [8.721, 4.592, 4.399], [6.535, 7.632, 7.283], [3.554, 5.095, 11.107], [10.455, 8.365, 1.685]], "Ge": [[5.583, 9.419, 2.658], [0.308, 7.721, 7.376], [10.35, 0.317, 4.686], [6.762, 8.15, 4.886], [3.009, 5.417, 3.681], [5.517, 6.926, 0.686], [6.378, 5.529, 3.165], [5.703, 3.172, 10.648]], "O": [[1.673, 6.689, 7.703], [2.573, 9.399, 2.041], [8.935, 3.524, 1.73], [9.008, 1.331, 5.211], [9.796, 4.71, 3.552], [0.807, 1.071, 4.723], [0.5, 7.724, 1.91], [6.447, 9.003, 7.033], [6.266, 1.725, 5.819], [8.139, 9.231, 4.704], [6.523, 8.022, 10.975], [1.276, 9.377, 10.665], [7.053, 7.097, 3.498], [8.325, 2.622, 7.285], [0.861, 3.056, 9.538], [3.426, 1.702, 5.528], [2.375, 10.667, 6.346], [4.674, 3.827, 6.367], [7.43, 4.393, 3.948], [3.282, 8.48, 7.539], [9.957, 7.144, 8.029], [2.235, 4.236, 2.663], [0.785, 9.31, 7.928], [0.942, 0.862, 10.385], [2.568, 7.073, 3.372], [7.245, 9.88, 2.302], [11.031, 4.694, 1.535], [5.353, 1.55, 10.128], [0.01, 7.541, 9.974], [1.304, 2.69, 0.685], [2.528, 5.021, 5.291], [10.797, 3.789, 7.357], [8.958, 4.677, 5.739], [0.969, 9.222, 3.971], [1.28, 1.733, 7.201], [6.887, 2.931, 0.766], [9.61, 10.922, 3.182], [8.819, 7.14, 10.114], [2.752, 10.686, 8.99], [2.218, 5.178, 0.245], [10.599, 10.002, 5.613], [4.566, 10.721, 2.144], [4.237, 6.267, 10.864], [0.194, 7.758, 5.638], [6.692, 7.132, 8.52], [3.897, 6.194, 7.254], [5.668, 10.913, 8.668], [6.524, 4.126, 9.408], [4.619, 1.729, 7.884], [8.596, 4.025, 10.615], [4.896, 7.984, 1.901], [5.384, 9.114, 4.378], [8.581, 4.821, 8.416], [2.352, 4.033, 7.672], [4.161, 3.861, 11.102], [4.741, 5.217, 3.648], [3.066, 11.063, 0.422], [7.836, 0.074, 7.193], [6.388, 5.565, 1.39], [7.821, 9.431, 9.169], [10.299, 8.988, 0.484], [6.598, 6.915, 6.133], [9.486, 8.388, 2.624]], "Si": [[7.477, 7.935, 9.703], [1.395, 4.208, 1.27], [1.019, 3.159, 7.929], [1.971, 1.024, 5.91], [6.952, 10.202, 8.035], [9.197, 3.992, 7.174], [2.321, 9.798, 7.706], [3.374, 4.76, 6.651], [4.774, 2.208, 6.342], [7.819, 1.436, 6.319], [8.596, 9.63, 3.179], [1.983, 10.796, 10.421], [1.699, 8.313, 2.836]]}}, "structure_relaxed_by_dft": {"cubic_cell_side_angstrom": 11.086, "positions_angstrom": {"B": [[9.748, 4.404, 2.088], [3.348, 10.361, 1.674], [1.06, 2.172, 10.555], [5.12, 0.933, 8.764], [3.009, 7.096, 7.516], [9.962, 7.154, 9.479], [0.317, 8.576, 10.753], [0.135, 8.921, 5.151], [7.932, 3.57, 0.538], [7.715, 4.323, 9.272], [8.66, 4.614, 4.298], [6.59, 7.463, 7.322], [3.473, 5.165, 10.976], [10.403, 8.273, 1.673]], "Ge": [[5.498, 9.374, 2.793], [0.348, 7.646, 7.446], [10.308, 0.257, 4.627], [6.732, 8.041, 4.969], [2.93, 5.407, 3.67], [5.449, 6.982, 0.699], [6.279, 5.465, 3.112], [5.543, 3.158, 10.443]], "O": [[1.733, 6.628, 7.729], [2.452, 9.439, 2.121], [8.726, 3.614, 1.636], [8.959, 1.299, 5.06], [9.676, 4.826, 3.391], [0.831, 1.011, 4.623], [0.499, 7.62, 1.988], [6.509, 8.841, 7.011], [6.263, 1.709, 5.654], [8.159, 9.043, 4.703], [6.491, 8.085, 10.959], [1.462, 9.252, 10.604], [6.872, 7.05, 3.505], [8.332, 2.576, 7.163], [0.855, 2.956, 9.461], [3.418, 1.693, 5.367], [2.41, 10.594, 6.296], [4.686, 3.777, 6.3], [7.346, 4.37, 3.934], [3.334, 8.431, 7.524], [9.921, 7.078, 8.108], [2.013, 4.336, 2.66], [0.842, 9.256, 7.934], [1.014, 0.807, 10.422], [2.605, 7.106, 3.461], [7.149, 9.824, 2.384], [10.83, 4.739, 1.322], [5.138, 1.531, 9.986], [0.115, 7.438, 10.003], [1.28, 2.731, 0.694], [2.521, 4.988, 5.295], [10.754, 3.808, 7.326], [8.993, 4.641, 5.615], [0.884, 9.148, 4.041], [1.289, 1.733, 7.08], [6.711, 2.949, 0.648], [9.617, 10.695, 3.144], [8.826, 7.128, 10.218], [2.828, 10.663, 8.938], [2.144, 5.254, 0.218], [10.507, 9.96, 5.698], [4.463, 10.706, 2.396], [4.179, 6.337, 10.778], [0.139, 7.679, 5.716], [6.732, 7.04, 8.588], [3.95, 6.139, 7.231], [5.686, 10.774, 8.637], [6.372, 4.032, 9.148], [4.598, 1.566, 7.682], [8.39, 4.124, 10.452], [4.777, 8.023, 1.907], [5.346, 9.036, 4.515], [8.439, 4.823, 8.23], [2.395, 3.985, 7.667], [4.034, 3.914, 10.89], [4.628, 5.058, 3.47], [3.193, 10.965, 0.463], [7.784, 0.052, 7.072], [6.33, 5.591, 1.338], [7.877, 9.37, 9.109], [10.393, 8.99, 0.51], [6.645, 6.739, 6.176], [9.323, 8.218, 2.482]], "Si": [[7.499, 7.917, 9.736], [1.289, 4.279, 1.207], [1.036, 3.13, 7.867], [1.99, 1.003, 5.805], [6.973, 10.101, 7.97], [9.159, 3.975, 7.062], [2.374, 9.751, 7.672], [3.401, 4.712, 6.631], [4.773, 2.159, 6.191], [7.794, 1.411, 6.188], [8.533, 9.464, 3.162], [2.101, 10.712, 10.398], [1.662, 8.287, 2.907]]}}, "run_times": ["melt and quench on the learned potential PET-MAD-S 1.6 (with VASP's single points, to correct its pressure), 6 runs (98 to 101 atoms): 5,692 to 11,571 s each on 4 vCPUs (AMD EPYC).", "r²SCAN+rVV10 relaxation in VASP, 6 runs (98 to 101 atoms): 492 to 1,719 s each on 16 vCPUs (AMD EPYC, Intel Xeon).", "r²SCAN response to a field in VASP, 4 runs (98 to 101 atoms): 1,058 to 2,258 s each on 16 vCPUs (AMD EPYC, Intel Xeon).", "r²SCAN response to a field in VASP (again, by damped steps, as the Born charges had missed their sum rule), 3 runs (98 to 101 atoms): 1,181 to 1,934 s each on 16 vCPUs (AMD EPYC, Intel Xeon).", "r²SCAN+rVV10 force constants in VASP, 4 runs (98 to 101 atoms): 1,008 to 1,991 s each on 16 vCPUs (AMD EPYC, Intel Xeon).", "r²SCAN+rVV10 elastic constants in VASP, 6 runs (98 to 101 atoms): 1,295 to 2,770 s each on 16 vCPUs (AMD EPYC).", "HSE06 levels in VASP, 4 runs (98 to 101 atoms): 172 to 244 s each on 16 vCPUs (AMD EPYC, Intel Xeon).", "r²SCAN optical spectrum in VASP, 4 runs (98 to 101 atoms): 447 to 547 s each on 16 vCPUs (AMD EPYC, Intel Xeon)."]}